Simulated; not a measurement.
{"formula": "Sc2MgIn5", "space_group": "Amm2", "property": "orbital make-up of the electronic states", "method": {"name": "r²SCAN, with Löwdin's projections of the states", "program": "our DFT code", "known_error": "In our tests on 61 crystals, our DFT code and VASP agreed within 0.05 eV on a centre and 1 point on a share nine times in ten, but another choice of orbitals often changes a share by 10 to 60% of itself, and typically moves a centre by 0.1 eV, or by 0.3 for an early metal's d and 0.7 for a metal's p."}, "notes": ["Our DFT code projects the states on free atoms' orbitals, made orthogonal by Löwdin's method, and our own script averages over energy, so counts and shares are approximate.", "A shell's centre is the mean energy of the middle 80% of its filled states, over all its element's atoms, and its marks are the means around their 10% and 90% points. Its count includes its share of the bonds, so a formally empty shell has one too.", "Energies are from the Fermi level, and states are counted down to −17 eV. A shell may have gaps between its marks, so its centre is a mean and needn't be a level. Weight in a distant band can pull a mark far out, and the centre too.", "Densities of states are of both spins, and are converged to about 5%, except beside narrow peaks and in dips. Those at the Fermi level are averaged over about 0.1 eV, so beside a steep edge they take in its tail.", "The rest of the states lies in shells that aren't named, such as most elements' outer s, or in no orbital, as between the atoms. Most metals' empty p shells aren't projected on, so their neighbours' counts and shares take in part of that weight.", "The d shell of Sc is wide enough to take in part of the neighbours' states, so its weight in the filled states and at the Fermi level can be too high.", "These states are calculated without spin–orbit coupling, which would split In 5p."], "values": {"filled_shells": {"Sc 3d": {"electrons_per_atom": 2.0, "centre_eV": -1.67, "lower_mark_eV": -5.0, "upper_mark_eV": -0.3}, "In 5s": {"electrons_per_atom": 1.2, "centre_eV": -5.71, "lower_mark_eV": -8.9, "upper_mark_eV": -1.8}, "In 5p": {"electrons_per_atom": 2.3, "centre_eV": -3.29, "lower_mark_eV": -7.4, "upper_mark_eV": -0.8}}, "states_at_the_fermi_level_per_eV_per_atom": 0.44, "mean_states_per_eV_per_atom_in_ranges_from_the_fermi_level": {"−1.5 to 0 eV": 0.47, "−0.3 to 0 eV": 0.43, "0 to 0.3 eV": 0.49, "0 to 1.5 eV": 0.7}, "shares_at_the_fermi_level_percent": {"Sc 3d": 46, "In 5p": 34, "In 5s": 10, "the rest": 9}, "states_at_the_fermi_level_per_eV_per_atom_of_its_element": {"Sc 3d": 0.81, "In 5s": 0.07, "In 5p": 0.24}}, "structure": {"cell": {"a": 5.214, "b": 6.42, "c": 10.739}, "sites": [["Sc", "2a", 0, 0, 0], ["Sc", "2b", 0.5, 0, 0.3238], ["Mg", "2a", 0, 0, 0.5016], ["In", "2b", 0.5, 0, 0.8286], ["In", "4d", 0, 0.2473, 0.7496], ["In", "4e", 0.5, 0.2427, 0.5749]], "relaxed_in": "r²SCAN", "starting_structure": "a calculated one from the Open Quantum Materials Database"}, "ground_state": {"method": "r²SCAN", "program": "our DFT code", "energy_above_hull_meV_per_atom": 79, "magnetic_order": "none"}, "notes_on_the_results": {"notes": ["Within 1.5 eV of the Fermi level the density of states, per eV and atom and averaged over about 0.1 eV, is highest (0.99) at the upper end of that range. Within 1.5 eV of the Fermi level it is lowest (0.33) at −0.35 eV.", "The remaining notes are on the crystal's structure and ground state.", "The crystal lies 79 meV per atom above another structure of this formula, one built by analogy with a form of Sc₂CdIn₅, in space group Pbam."]}, "run_times": {"this_property": ["Our DFT code, r²SCAN single point with density of states (8 atoms, 7×7×7 k-mesh, 1,872-point k-mesh for the density of states): 61 s on 16 vCPUs (Intel Xeon)."]}}